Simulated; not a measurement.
{"formula": "Ag2PbInF8", "space_group": "P-1", "property": "refractive index and optical absorption", "method": {"name": "r²SCAN by independent particles, moved to HSE06's gap, without excitons, local fields, phonons or spin–orbit coupling", "program": "dft", "known_error": "Our tests don't cover a spectrum that fails its checks."}, "notes": ["Coordinates of k are in the reciprocal axes of the conventional cell.", "The remaining notes are on the crystal's structure and ground state.", "r²SCAN can choose the wrong magnetic order, or give one to a crystal that really has none."], "caution": "Some of these results are doubtful; see the notes after them.", "values": {"refractive_index_at_589_nm": null, "onset_of_direct_absorption_at_1_per_μm_eV": null}, "structure": {"cell": {"a": 4.272, "b": 5.478, "c": 7.5, "alpha": 92.6, "beta": 89.68, "gamma": 94.3}, "sites": [["Ag", "2i", 0.4822, 0.4954, 0.7452], ["Pb", "1a", 0, 0, 0], ["In", "1b", 0, 0, 0.5], ["F", "2i", 0.0683, 0.7668, 0.2751], ["F", "2i", 0.0633, 0.7642, 0.7075], ["F", "2i", 0.4284, 0.2288, 0.51], ["F", "2i", 0.4978, 0.2637, 0.0115]], "relaxed_in": "r²SCAN", "starting_structure": "a calculated one from the Alexandria database"}, "ground_state": {"method": "r²SCAN", "program": "dft", "energy_above_hull_meV_per_atom": 44, "magnetic_order": "ferromagnetic", "kind_of_order_is_decided_in_this_method": false}, "notes_on_the_results": {"notes": ["The unshifted direct gap is under 0.15 eV. The dipoles grow as one over that gap, and a shift doesn't shrink them, so the absorption near the edge can be far too high. So none of the figures in these notes is given as a value.", "Optical spectrum by independent particles, in the DFT code with r²SCAN, without excitons, local fields, phonons or spin–orbit coupling. Every transition is moved up by 0.34 eV, which makes the least direct gap 0.43 eV, as in HSE06. The band gap in HSE06 is 0.39 eV, and without phonons nothing is absorbed between the two.", "The transition across r²SCAN's least direct gap, at the zone-boundary point k = (0, 0.5, −0.5), is weak: its Kane energy 2|p|²/m is 0.07 eV, as a mean over polarisations. No transition at that point up to 3.0 eV higher has a mean Kane energy of 1 eV. But absorption is strong just above that gap, from transitions at other k-points, so this one doesn't describe the edge, which is given no Kane energy.", "Averaged over polarisations, absorption reaches 1 per μm (10⁴ cm⁻¹) at 0.43 eV, which is 0.04 eV above the band gap of 0.39 eV, and 10 per μm at 0.49 eV. At 589 nm (2.10 eV) it is 0.86 per μm.", "Some polarisation reaches 1 per μm at 0.43 eV, and at 0.57 eV all of them do, a spread of 0.14 eV. The first polarisation lies at 10° from c and the last at 33° from b, 81° apart.", "Up to 7 eV, the mean ε₂, smoothed by 0.1 eV, has peaks of 18 at 0.6 eV, 0.92 at 1.4 eV, 0.95 at 3.2 eV and 0.77 at 4.1 eV.", "With the ions held, the mean permittivity is 10.05 in the static limit, for a long-wave index of 3.17 and a birefringence of 2.996. At 589 nm the mean refractive index is 1.58 (1.16 at 7° from c, 1.71 nearly perpendicular to the bc plane and 1.80 nearly perpendicular to the ac plane), with a birefringence of 0.643. That photon's energy lies above the direct gap, so the index there is the real part of a complex one, and can change fast with the wavelength. The mean index rises by 0.2017 from 656 to 486 nm, for an Abbe number of 2.9, which doesn't count, since the crystal absorbs at or near those wavelengths.", "Sunlight (AM1.5G) offers 67.0 mA/cm² above the band gap of 0.39 eV, of which a film 500 nm thick on a mirror, with no reflection at its front, absorbs 56.5. With only the radiative loss of a perfect absorber with that gap, the film's efficiency would be 7.7%.", "The shift exceeds the gap that it corrects, so the strength of the absorption near the edge is uncertain. In a magnet one shift for all transitions is crude, and those within an ion's own shell, which colour many such crystals, are missing. With Pb, spin–orbit coupling could lower the edge by anything from almost nothing to about 1.2 eV, and no value from this spectrum is corrected for that. If p, d or f levels of Pb form a band edge, spin–orbit coupling mixes them, which can brighten a weak or forbidden transition, though not one that parity forbids, and can shrink the spread between polarisations.", "The remaining notes are on the crystal's structure and ground state.", "The magnetic order is undecided, since the lowest states are too close to rank with confidence.", "Without a U, the gap in r²SCAN of a compound with moments on an open d shell can be several times too narrow."]}, "run_times": {"this_property": ["HSE06 single point with band energies, 3 runs (12 atoms, 40 k-points, spin-polarised): from 64 s (bands at 6 k-points) to 75 s (bands at 7 k-points) on 16 vCPUs (Intel Xeon), summing to 3.5 min.", "PBEsol+U single point, 2 runs (12 atoms, 18 k-points, spin-polarised): 8 to 16 s each on 4 vCPUs (Intel Xeon).", "PBEsol+U search for the lowest filling of the orbitals (12 atoms, 18 k-points, spin-polarised, light settings): 73 s on 4 vCPUs (Intel Xeon).", "r²SCAN single point with independent-particle optics (12 atoms, 576 k-points, 99 bands, k·p interpolation between the k-points, spin-polarised): 4.1 min on 16 vCPUs (Intel Xeon).", "r²SCAN single point with independent-particle optics (12 atoms, 576 k-points, 1 k-point for the optics, 15 empty bands, spin-polarised): 2.3 min on 16 vCPUs (Intel Xeon).", "Together these used 2.7 vCPU-hours."]}}